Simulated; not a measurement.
{"formula": "Mg4Pd7Ga6", "space_group": "Im-3m", "property": "electric field gradients and quadrupole couplings", "method": {"name": "r²SCAN", "program": "dft", "known_error": "In our tests on 74 crystals, 83 quadrupole couplings of various elements lay typically 10% from the measured ones, and within 25% four times in five, though small ones can be far off."}, "notes": ["The gradients are for atoms at rest. Vzz is the tensor's principal value of largest size. A coupling is the size of eQVzz/h, for the isotope's tabulated quadrupole moment Q (Stone, IAEA, INDC(NDS)-0833, 2021). A site's number counts its element's sites in the structure's order."], "caution": "Some of these results are doubtful; see the notes after them.", "structure": {"cell": {"a": 8.184}, "sites": [["Mg", "8c", 0.25, 0.25, 0.25], ["Pd", "2a", 0, 0, 0], ["Pd", "12d", 0.25, 0, 0.5], ["Ga", "12e", 0.3104, 0, 0]], "relaxed_in": "r²SCAN", "starting_structure": "a calculated one from the Alexandria database"}, "values": {"sites": {"Mg": {"Vzz_1e21_V_per_m2": 2.04, "asymmetry": 0.0, "isotope": "25Mg", "quadrupole_coupling_size_MHz": 9.81, "highest_NQR_line_MHz": 2.94}, "Pd1": {"Vzz_1e21_V_per_m2": 0.0}, "Pd2": {"Vzz_1e21_V_per_m2": null}, "Ga": {"Vzz_1e21_V_per_m2": -2.87, "asymmetry": 0.0, "Vzz_axis": "along ⟨100⟩ (towards a neighbouring Pd)", "isotope": "69Ga", "quadrupole_coupling_size_MHz": 11.9, "highest_NQR_line_MHz": 5.93}}}, "ground_state": {"method": "r²SCAN", "program": "dft", "energy_above_hull_meV_per_atom": 21, "magnetic_order": "none"}, "notes_on_the_results": {"notes": ["In 10²¹ V/m², Vzz comes out as −0.25 (asymmetry 0.00) at Pd2. That isn't given as a value, since it changes much with the k-points.", "Among the atoms of Ga, Vzz lies along 3 different directions.", "By Löwdin's projections, Ga's p orbital along the axis of Vzz holds 0.80 electrons, and the two across it 0.86 each on average. These counts move charge from anions to cations, so they compare only between sites with like neighbours, and to about 0.03 electron. In our tests an imbalance of under 0.2 electron followed the gradient poorly.", "At Mg, a coarser mesh of k-points may change the gradient by up to a quarter, or by 0.04 × 10²¹ V/m² where it is small."]}, "run_times": {"this_property": ["r²SCAN single point with electric field gradients (17 atoms, 9×9×9 k-mesh): 10 s on 16 vCPUs (AMD EPYC).", "r²SCAN single point with electric field gradients (17 atoms, 7×7×7 k-mesh): 17 s on 4 vCPUs (Intel Xeon).", "r²SCAN single point (17 atoms, 7×7×7 k-mesh): 30 s on 4 vCPUs (Intel Xeon).", "Together these used 5.8 vCPU-minutes."]}}